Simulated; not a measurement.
{"material": "K(110) on C-ended WC(0001) (tungsten carbide structure)", "family": "metal films on conducting carbides and nitrides", "design": {"metal": "K(110)", "substrate": "WC(0001):C"}, "interface": "K(110) on C-ended WC(0001) (tungsten carbide structure)", "metal_structure": "bcc", "model": "A clean film on a clean face, at 0 K. It is strained to a common cell with at least six of its atoms to a layer, and never to a smaller one or a multiple of that, even where the two lattices match, so it usually meets the face at many different sites. The work of adhesion is the work to part them, or twice the metal's surface energy if that is less. The contact angle follows from it by the Young–Dupré equation.", "method": "r²SCAN+rVV10 with PAW at 450 eV, in the DFT code. The learned potential PET-MAD searched for the face's reconstruction and the film's placing, and DFT relaxed the lowest that it found, with the ceramic's lower half held and the film's outer layers rigid. There is no dipole correction. Each material's crystal and surface energy, and an insulator's band edges, were calculated once beforehand, and aren't among this design's timed runs.", "check_against_measurements": {"summary": "The work of adhesion was compared with published wetting, mostly read at second hand (Samsonov 1980, Xiao 1996, Nicholas 1998, Frage 2002, and others). Nearly all is of liquid drops, whose works were divided by 0.78, the median ratio of the liquids' measured tensions to the calculated surface energies. Only six pairs on these crystals were scored, too few for a verdict. Changes between Ag, Cu, Co and Ni on TiN were 0.89 J/m² off, against 1.68 for predicting none. The one change of substrate was 2.7 J/m² off, against a single doubtful angle for Co on ZrN, so the least change is supported only for a change of metal. On TiN and TiC, Ag, Cu, Co and Sn came out 0.5 to 1.2 J/m² too high. Pairs that reacted in the laboratory or were disputed were left out, though some are allowed here, such as Co on TiC. The angle was not scored, and the height is unchecked. Those six are all on the rock salt structure. Two that were found later, Cu on Mo₂C and Ag on Ti₂SnC, were missed by 0.1 and 0.2 J/m². The second was calculated to wet fully, so its value is just twice silver's surface energy. The other structures are unchecked, as are films of Sb, Bi and compounds.", "properties": {"work of adhesion": {"bar": "missed, with an error in a change of 1.30 J/m² where at most 0.45 was allowed, on 4 independent changes where 8 were needed", "least_change_taken_as_resolved": "1.5 J/m²"}}}, "caution": "Some of these results are doubtful; see the notes after them.", "work_of_adhesion_J_per_m2": 0.26, "work_to_part_J_per_m2": 1.77, "work_to_part_before_sides_relax_J_per_m2": 1.85, "work_to_part_by_PET_MAD_J_per_m2": 2.02, "given_back_as_sides_relax_J_per_m2": {"film": 0.06, "ceramic": 0.02}, "contact_angle_degrees": 0, "metal_surface_energy_J_per_m2": 0.13, "ceramic_surface_energy_mean_of_both_faces_J_per_m2": 5.39, "first_layer_above_highest_ceramic_atom_angstrom": 2.18, "first_layer_to_nearest_ceramic_atom": {"K–W": {"least_angstrom": 3.4, "mean_angstrom": 3.55, "film_atoms": 6, "film_atoms_near_the_least": 6, "near_means_within_angstrom": 0.35}, "K–C": {"least_angstrom": 2.63, "mean_angstrom": 2.7, "film_atoms": 6, "film_atoms_near_the_least": 6, "near_means_within_angstrom": 0.35}}, "in_the_top_angstrom_of_a_cell_of_the_bare_face": "1 C", "area_angstrom2": 117.1, "film_principal_strains": [0.0182, -0.0358], "angle_as_laid_between_film_shortest_in_plane_bond_and_face_shortest_repeat_degrees": 10.9, "k_mesh": [3, 2, 1], "structure_relaxed_by_PET_MAD": {"cell_angstrom": [[-2.907, 10.069, 0.0], [-11.627, 0.0, 0.0], [0.0, 0.0, 31.654]], "elements": ["W", "W", "W", "W", "W", "W", "W", "W", "W", "W", "W", "W", "W", "W", "W", "W", "C", "C", "C", "C", "C", "C", "C", "C", "C", "C", "C", "C", "C", "C", "C", "C", "W", "W", "W", "W", "W", "W", "W", "W", "W", "W", "W", "W", "W", "W", "W", "W", "C", "C", "C", "C", "C", "C", "C", "C", "C", "C", "C", "C", "C", "C", "C", "C", "W", "W", "W", "W", "W", "W", "W", "W", "W", "W", "W", "W", "W", "W", "W", "W", "C", "C", "C", "C", "C", "C", "C", "C", "C", "C", "C", "C", "C", "C", "C", "C", "K", "K", "K", "K", "K", "K", "K", "K", "K", "K", "K", "K", "K", "K", "K", "K", "K", "K", "K", "K", "K", "K", "K", "K"], "positions_angstrom": [[-11.627, 10.069, 5.5], [-10.174, 2.517, 5.5], [-11.627, 5.034, 5.5], [-13.08, 7.551, 5.5], [-8.72, 10.069, 5.5], [-7.267, 2.517, 5.5], [-8.72, 5.034, 5.5], [-10.174, 7.551, 5.5], [-5.814, 10.069, 5.5], [-4.36, 2.517, 5.5], [-5.814, 5.034, 5.5], [-7.267, 7.551, 5.5], [-2.907, 10.069, 5.5], [-1.454, 2.517, 5.5], [-2.907, 5.034, 5.5], [-4.36, 7.551, 5.5], [-8.72, 1.678, 6.859], [-10.174, 4.195, 6.859], [-11.627, 6.712, 6.859], [-13.08, 9.23, 6.859], [-5.814, 1.678, 6.859], [-7.267, 4.195, 6.859], [-8.72, 6.712, 6.859], [-10.174, 9.23, 6.859], [-2.907, 1.678, 6.859], [-4.36, 4.195, 6.859], [-5.814, 6.712, 6.859], [-7.267, 9.23, 6.859], [-11.627, 1.678, 6.859], [-1.454, 4.195, 6.859], [-2.907, 6.712, 6.859], [-4.36, 9.23, 6.859], [-8.72, 0.0, 8.296], [-10.173, 2.517, 8.296], [-11.627, 5.034, 8.296], [-13.08, 7.552, 8.296], [-5.813, 0.0, 8.296], [-7.267, 2.517, 8.296], [-8.72, 5.034, 8.296], [-10.173, 7.552, 8.296], [-2.907, 0.0, 8.296], [-4.36, 2.517, 8.296], [-5.813, 5.034, 8.296], [-7.267, 7.552, 8.296], [0.0, 0.0, 8.296], [-1.453, 2.517, 8.296], [-2.907, 5.034, 8.296], [-4.36, 7.552, 8.296], [-8.718, 1.679, 9.65], [-10.173, 4.198, 9.646], [-11.623, 6.714, 9.644], [-13.08, 9.231, 9.643], [-5.812, 1.678, 9.648], [-7.265, 4.197, 9.638], [-8.72, 6.713, 9.647], [-10.173, 9.232, 9.64], [-2.906, 1.678, 9.64], [-4.359, 4.197, 9.642], [-5.812, 6.713, 9.639], [-7.266, 9.231, 9.652], [-11.628, 1.681, 9.64], [-1.453, 4.196, 9.642], [-2.907, 6.715, 9.645], [-4.358, 9.231, 9.643], [-11.63, 10.081, 11.213], [-10.164, 2.522, 11.23], [-11.619, 5.033, 11.214], [-13.074, 7.55, 11.216], [-8.706, 10.072, 11.219], [-7.261, 2.508, 11.225], [-8.718, 5.042, 11.202], [-10.166, 7.549, 11.201], [-5.812, 10.058, 11.224], [-4.357, 2.516, 11.194], [-5.799, 5.033, 11.2], [-7.268, 7.556, 11.234], [-2.904, 10.069, 11.198], [-1.452, 2.517, 11.21], [-2.902, 5.036, 11.224], [-4.349, 7.549, 11.2], [-8.71, 1.685, 12.386], [-10.167, 4.206, 12.351], [-11.599, 6.716, 12.336], [-13.077, 9.217, 12.333], [-5.794, 1.681, 12.354], [-7.241, 4.203, 12.299], [-8.718, 6.703, 12.364], [-10.184, 9.244, 12.299], [-2.895, 1.665, 12.321], [-4.351, 4.19, 12.342], [-5.804, 6.7, 12.32], [-7.259, 9.228, 12.391], [-11.629, 1.685, 12.322], [-1.442, 4.187, 12.342], [-2.906, 6.722, 12.353], [-4.332, 9.231, 12.334], [-9.088, 8.5, 14.504], [-13.372, 10.739, 14.502], [-18.556, 12.564, 14.586], [-11.403, 13.939, 14.528], [-15.867, 15.91, 14.496], [-17.0, 8.077, 14.518], [-9.96, 6.286, 18.608], [-14.254, 8.089, 18.599], [-18.65, 9.736, 18.682], [-11.259, 11.364, 18.671], [-15.715, 13.01, 18.494], [-20.13, 14.866, 18.511], [-10.687, 8.85, 22.405], [-15.047, 10.528, 22.405], [-19.407, 12.206, 22.405], [-12.14, 13.884, 22.405], [-16.5, 15.563, 22.405], [-17.953, 7.172, 22.405], [-9.96, 6.333, 26.154], [-14.32, 8.011, 26.154], [-18.68, 9.689, 26.154], [-11.413, 11.367, 26.154], [-15.773, 13.045, 26.154], [-20.133, 14.724, 26.154]]}, "structure_relaxed_by_DFT": {"cell_angstrom": [[-2.907, 10.069, 0.0], [-11.627, 0.0, 0.0], [0.0, 0.0, 31.654]], "elements": ["W", "W", "W", "W", "W", "W", "W", "W", "W", "W", "W", "W", "W", "W", "W", "W", "C", "C", "C", "C", "C", "C", "C", "C", "C", "C", "C", "C", "C", "C", "C", "C", "W", "W", "W", "W", "W", "W", "W", "W", "W", "W", "W", "W", "W", "W", "W", "W", "C", "C", "C", "C", "C", "C", "C", "C", "C", "C", "C", "C", "C", "C", "C", "C", "W", "W", "W", "W", "W", "W", "W", "W", "W", "W", "W", "W", "W", "W", "W", "W", "C", "C", "C", "C", "C", "C", "C", "C", "C", "C", "C", "C", "C", "C", "C", "C", "K", "K", "K", "K", "K", "K", "K", "K", "K", "K", "K", "K", "K", "K", "K", "K", "K", "K", "K", "K", "K", "K", "K", "K"], "positions_angstrom": [[-11.627, 10.069, 5.5], [-10.174, 2.517, 5.5], [-11.627, 5.034, 5.5], [-13.08, 7.551, 5.5], [-8.72, 10.069, 5.5], [-7.267, 2.517, 5.5], [-8.72, 5.034, 5.5], [-10.174, 7.551, 5.5], [-5.814, 10.069, 5.5], [-4.36, 2.517, 5.5], [-5.814, 5.034, 5.5], [-7.267, 7.551, 5.5], [-2.907, 10.069, 5.5], [-1.454, 2.517, 5.5], [-2.907, 5.034, 5.5], [-4.36, 7.551, 5.5], [-8.72, 1.678, 6.859], [-10.174, 4.195, 6.859], [-11.627, 6.712, 6.859], [-13.08, 9.23, 6.859], [-5.814, 1.678, 6.859], [-7.267, 4.195, 6.859], [-8.72, 6.712, 6.859], [-10.174, 9.23, 6.859], [-2.907, 1.678, 6.859], [-4.36, 4.195, 6.859], [-5.814, 6.712, 6.859], [-7.267, 9.23, 6.859], [-11.627, 1.678, 6.859], [-1.454, 4.195, 6.859], [-2.907, 6.712, 6.859], [-4.36, 9.23, 6.859], [-8.72, 0.0, 8.296], [-10.173, 2.517, 8.296], [-11.627, 5.034, 8.296], [-13.08, 7.552, 8.296], [-5.813, 0.0, 8.296], [-7.267, 2.517, 8.296], [-8.72, 5.034, 8.296], [-10.173, 7.552, 8.296], [-2.907, 0.0, 8.296], [-4.36, 2.517, 8.296], [-5.813, 5.034, 8.296], [-7.267, 7.552, 8.296], [0.0, 0.0, 8.296], [-1.453, 2.517, 8.296], [-2.907, 5.034, 8.296], [-4.36, 7.552, 8.296], [-8.721, 1.681, 9.671], [-10.175, 4.196, 9.67], [-11.625, 6.712, 9.668], [-13.081, 9.229, 9.665], [-5.814, 1.677, 9.67], [-7.268, 4.196, 9.664], [-8.718, 6.714, 9.67], [-10.174, 9.233, 9.666], [-2.909, 1.676, 9.667], [-4.357, 4.196, 9.666], [-5.816, 6.716, 9.665], [-7.267, 9.231, 9.674], [-11.625, 1.681, 9.666], [-1.454, 4.197, 9.666], [-2.908, 6.712, 9.668], [-4.36, 9.231, 9.666], [-11.632, 10.079, 11.189], [-10.17, 2.521, 11.203], [-11.627, 5.038, 11.191], [-13.08, 7.545, 11.189], [-8.714, 10.072, 11.201], [-7.268, 2.513, 11.2], [-8.72, 5.037, 11.185], [-10.169, 7.551, 11.184], [-5.815, 10.065, 11.203], [-4.36, 2.516, 11.176], [-5.806, 5.034, 11.184], [-7.268, 7.556, 11.205], [-2.902, 10.07, 11.178], [-1.455, 2.518, 11.19], [-2.908, 5.037, 11.193], [-4.357, 7.555, 11.182], [-8.716, 1.674, 12.325], [-10.183, 4.203, 12.295], [-11.604, 6.719, 12.293], [-13.077, 9.202, 12.275], [-5.81, 1.674, 12.299], [-7.247, 4.198, 12.271], [-8.717, 6.69, 12.303], [-10.192, 9.236, 12.269], [-2.904, 1.67, 12.285], [-4.355, 4.187, 12.288], [-5.809, 6.694, 12.277], [-7.264, 9.229, 12.335], [-11.636, 1.677, 12.283], [-1.454, 4.182, 12.285], [-2.922, 6.719, 12.299], [-4.332, 9.234, 12.283], [-9.108, 8.381, 14.504], [-13.343, 10.661, 14.49], [-18.804, 12.562, 14.573], [-11.507, 13.836, 14.507], [-15.949, 15.919, 14.478], [-17.043, 8.165, 14.508], [-9.899, 6.31, 18.7], [-14.197, 8.079, 18.694], [-18.595, 9.711, 18.768], [-11.199, 11.376, 18.712], [-15.65, 12.993, 18.516], [-20.045, 14.86, 18.599], [-10.68, 8.851, 22.434], [-15.04, 10.529, 22.434], [-19.4, 12.208, 22.434], [-12.134, 13.886, 22.434], [-16.494, 15.564, 22.434], [-17.947, 7.173, 22.434], [-9.954, 6.334, 26.183], [-14.314, 8.012, 26.183], [-18.674, 9.69, 26.183], [-11.407, 11.368, 26.183], [-15.767, 13.047, 26.183], [-20.127, 14.725, 26.183]]}, "work_of_adhesion_is_capped": "The calculated work to part is larger than the metal's own work of cohesion, so the work of adhesion is the latter. The work to part is the interface's, and a margin of under about 0.1 J/m² doesn't settle which would break first.", "notes_on_the_results": {"warnings": ["The first layer's atoms have moved sideways against one another by 0.6 Å in rms, so that layer has turned or rearranged under the rest of the film, and the results are for that structure. In PET-MAD this placing takes 2.02 J/m² to part, against a median of 2.01 for all 16."]}, "run_times": ["search of a film's placings with PET-MAD (120 atoms): 74 s on 16 vCPUs (AMD EPYC).", "r²SCAN+rVV10 relaxation of a slab, 5 runs (24 to 120 atoms): 28 to 714 s each on 16 vCPUs (AMD EPYC, Intel Xeon)."]}